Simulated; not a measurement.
{"material": "amorphous Hf₀.₆La₀.₄O₁.₈ on Si", "family": "amorphous insulators on silicon, germanium and other cubic channels", "design": {"channel": "Si", "host": "Hf", "guest": "La", "share": 0.4, "nitrogen": 0}, "what": "one cell of amorphous Hf₀.₆La₀.₄O₁.₈", "formula": "Hf21La14O63", "method": "Quenched from the melt with the learned potential PET-MAD, which also gave the vibrations, and relaxed with its cell in r²SCAN (our DFT code). The gap with vibrations is from one snapshot, so its difference from the gap at rest is noisy. A gap is at Γ. It passes over one filled level for every 20 anions, and up to as many empty ones that are spread over fewer than ten atoms. The optical permittivity is from r²SCAN in VASP.", "check_against_measurements": {"summary": "This method failed its check, against internal photoemission from one group on 12 channels and photoemission from seven groups on silicon. Between channels, a change in the insulator's conduction edge over the channel's valence edge was 0.68 eV off (root mean square), where 0.5 was allowed and predicting no change gives 0.70. A change of insulator was 0.69 eV off for electrons, against 0.64, and 0.87 for holes, against 0.92. Without silica, both were about twice as far off as predicting no change. Against internal photoemission, the conduction edges of insulators other than silica lay 0.5 eV too low on silicon, on average, and 0.5 eV too high on germanium. Barriers for holes were 0.7 eV too high on average, and Al₂O₃'s and HfO₂'s on silicon 0.9 to 2.3 eV too high. Nine of the alloy channels weren't compared, SiGe among them. The channel's gap, which the barrier for electrons subtracts, is unchecked, as are the density, the permittivity and the bonds.", "properties": {}}, "caveats": ["By our own rule, a cell is partly crystallised if its cations' strongest Bragg peak is over half a perfect crystal's. Glassy ones have 0.15 to 0.4 of it, and some lie between.", "The hybrid's gaps of these glasses can miss those of real films by about 2 eV either way. Silica's is 9.9 eV against a measured 8.9 (Afanas'ev and Stesmans, 2000)."], "quench_ps": 14.1, "partly_crystallised": false, "density_g_cm3": 7.755, "optical_permittivity_zz": 4.044, "gap_ev": {"r2scan": 4.482, "hse06": 5.529, "dielectric_dependent_pbe0": 6.25, "dielectric_dependent_pbe0_with_vibrations": 6.001}, "cations": {"Hf": {"anions_around": 6.048, "median_bond_angstrom": 2.079}, "La": {"anions_around": 7.214, "median_bond_angstrom": 2.507}}, "largest_force_left_ev_angstrom": 0.045, "structure_from_learned_potential": {"lattice_angstrom": [[11.282, 0.0, 0.0], [0.0, 11.282, 0.0], [0.0, 0.0, 11.282]], "sites_fractional": [["O", 0.0837, 0.1273, 0.4739], ["Hf", 0.9065, 0.379, 0.299], ["Hf", 0.5112, 0.34, 0.6832], ["Hf", 0.6207, 0.4248, 0.1863], ["O", 0.2573, 0.2148, 0.3172], ["O", 0.0296, 0.1664, 0.0521], ["O", 0.9196, 0.2795, 0.4437], ["Hf", 0.1853, 0.9562, 0.9078], ["Hf", 0.9928, 0.578, 0.5459], ["La", 0.6762, 0.5946, 0.4844], ["O", 0.2544, 0.2573, 0.5736], ["O", 0.6771, 0.9654, 0.7926], ["Hf", 0.1325, 0.3008, 0.4509], ["La", 0.4939, 0.8013, 0.79], ["O", 0.5669, 0.3437, 0.04], ["O", 0.9995, 0.3138, 0.8616], ["O", 0.2605, 0.4433, 0.4105], ["O", 0.5081, 0.9381, 0.6175], ["Hf", 0.2169, 0.8104, 0.1848], ["O", 0.2052, 0.8016, 0.361], ["La", 0.0936, 0.6572, 0.9469], ["Hf", 0.1799, 0.1692, 0.1662], ["O", 0.1793, 0.9202, 0.6077], ["O", 0.8804, 0.8233, 0.242], ["O", 0.1289, 0.0027, 0.2415], ["La", 0.4319, 0.215, 0.4025], ["O", 0.2613, 0.0477, 0.0479], ["O", 0.4691, 0.6334, 0.4358], ["O", 0.0231, 0.6887, 0.7064], ["Hf", 0.6671, 0.2693, 0.9121], ["O", 0.9701, 0.4568, 0.1241], ["O", 0.874, 0.6951, 0.4701], ["La", 0.5014, 0.7127, 0.1294], ["O", 0.7082, 0.0427, 0.1415], ["O", 0.1699, 0.6305, 0.5382], ["O", 0.2219, 0.7922, 0.8377], ["Hf", 0.9074, 0.0869, 0.5024], ["O", 0.9192, 0.1424, 0.6773], ["O", 0.5459, 0.8606, 0.9882], ["O", 0.6148, 0.4052, 0.5595], ["O", 0.8461, 0.0411, 0.3349], ["La", 0.8135, 0.3293, 0.6295], ["O", 0.6601, 0.2169, 0.7407], ["O", 0.011, 0.5078, 0.3734], ["O", 0.5135, 0.6247, 0.9292], ["Hf", 0.6923, 0.5688, 0.9022], ["O", 0.3598, 0.9989, 0.846], ["O", 0.9847, 0.9221, 0.4721], ["Hf", 0.9803, 0.1331, 0.8393], ["O", 0.8179, 0.1644, 0.9378], ["O", 0.0791, 0.6699, 0.1661], ["La", 0.9258, 0.984, 0.1297], ["O", 0.5978, 0.284, 0.2942], ["O", 0.8632, 0.6454, 0.9317], ["O", 0.3877, 0.274, 0.8246], ["O", 0.8365, 0.5214, 0.61], ["O", 0.5989, 0.4241, 0.8197], ["O", 0.2952, 0.664, 0.102], ["Hf", 0.1537, 0.9624, 0.4197], ["O", 0.3868, 0.8559, 0.2146], ["O", 0.679, 0.6918, 0.7687], ["O", 0.56, 0.049, 0.3607], ["O", 0.4675, 0.5016, 0.1871], ["O", 0.68, 0.5779, 0.0861], ["Hf", 0.8243, 0.8505, 0.4074], ["La", 0.4597, 0.8638, 0.4154], ["Hf", 0.6956, 0.1309, 0.2935], ["La", 0.866, 0.6451, 0.1564], ["O", 0.5546, 0.1282, 0.9604], ["Hf", 0.1867, 0.7601, 0.6641], ["La", 0.3971, 0.4619, 0.9756], ["O", 0.1635, 0.1306, 0.8221], ["Hf", 0.3375, 0.5643, 0.5247], ["O", 0.6599, 0.7848, 0.3817], ["Hf", 0.3797, 0.1485, 0.952], ["O", 0.7327, 0.1617, 0.5068], ["Hf", 0.6425, 0.0547, 0.6336], ["O", 0.4927, 0.1779, 0.6008], ["O", 0.8143, 0.8839, 0.9841], ["Hf", 0.9207, 0.3166, 0.028], ["O", 0.0721, 0.3041, 0.2592], ["O", 0.3775, 0.4571, 0.6585], ["O", 0.3581, 0.7141, 0.6418], ["O", 0.7591, 0.4931, 0.3014], ["O", 0.7782, 0.9471, 0.5664], ["O", 0.2958, 0.2723, 0.0641], ["La", 0.1768, 0.5058, 0.2304], ["O", 0.7861, 0.4028, 0.944], ["O", 0.0602, 0.407, 0.5915], ["O", 0.0099, 0.9577, 0.8538], ["La", 0.1824, 0.3546, 0.755], ["La", 0.8471, 0.8137, 0.7834], ["Hf", 0.6668, 0.9804, 0.9768], ["O", 0.2076, 0.5008, 0.8992], ["O", 0.8143, 0.2758, 0.1791], ["O", 0.3237, 0.0211, 0.4492], ["O", 0.1145, 0.8606, 0.0412], ["La", 0.3154, 0.074, 0.6517]]}, "structure_after_r2scan": {"lattice_angstrom": [[11.232, 0.065, -0.022], [0.065, 11.412, 0.001], [-0.022, 0.001, 11.195]], "sites_fractional": [["O", 0.0812, 0.13, 0.4734], ["Hf", 0.9046, 0.3793, 0.3], ["Hf", 0.5122, 0.3403, 0.6833], ["Hf", 0.6261, 0.4206, 0.1898], ["O", 0.2518, 0.2142, 0.3142], ["O", 0.0265, 0.171, 0.0496], ["O", 0.9124, 0.2786, 0.4416], ["Hf", 0.1885, 0.9507, 0.9069], ["Hf", 0.994, 0.5767, 0.5474], ["La", 0.6771, 0.597, 0.4923], ["O", 0.2546, 0.2579, 0.5694], ["O", 0.672, 0.9674, 0.7966], ["Hf", 0.1303, 0.3014, 0.4484], ["La", 0.4917, 0.8027, 0.7923], ["O", 0.573, 0.3394, 0.0445], ["O", 0.0011, 0.3135, 0.8524], ["O", 0.262, 0.4407, 0.4062], ["O", 0.5066, 0.9409, 0.6192], ["Hf", 0.2143, 0.8037, 0.1897], ["O", 0.2099, 0.8063, 0.3698], ["La", 0.0962, 0.6551, 0.9439], ["Hf", 0.1769, 0.1676, 0.1617], ["O", 0.1814, 0.9217, 0.6101], ["O", 0.8716, 0.8249, 0.2415], ["O", 0.1251, 0.0027, 0.2402], ["La", 0.4258, 0.2182, 0.4024], ["O", 0.2596, 0.0461, 0.0471], ["O", 0.47, 0.6284, 0.427], ["O", 0.0263, 0.6903, 0.7079], ["Hf", 0.669, 0.2666, 0.9138], ["O", 0.982, 0.465, 0.1101], ["O", 0.8782, 0.694, 0.4682], ["La", 0.5001, 0.7045, 0.1321], ["O", 0.7066, 0.0527, 0.1425], ["O", 0.1705, 0.6266, 0.5384], ["O", 0.2286, 0.7883, 0.8344], ["Hf", 0.9067, 0.086, 0.5048], ["O", 0.9207, 0.1419, 0.679], ["O", 0.5477, 0.8574, 0.9949], ["O", 0.6199, 0.4075, 0.5649], ["O", 0.8449, 0.0393, 0.336], ["La", 0.8182, 0.3308, 0.6349], ["O", 0.6605, 0.2184, 0.7405], ["O", 0.011, 0.5032, 0.373], ["O", 0.5154, 0.6261, 0.929], ["Hf", 0.6944, 0.5689, 0.9002], ["O", 0.3625, 0.9937, 0.8457], ["O", 0.9854, 0.9234, 0.475], ["Hf", 0.9841, 0.1333, 0.8422], ["O", 0.8214, 0.1675, 0.9359], ["O", 0.08, 0.6719, 0.1774], ["La", 0.9208, 0.9878, 0.1321], ["O", 0.5989, 0.2824, 0.2996], ["O", 0.8612, 0.6499, 0.933], ["O", 0.3853, 0.2725, 0.8204], ["O", 0.8398, 0.5233, 0.6174], ["O", 0.5886, 0.4224, 0.8264], ["O", 0.2928, 0.6576, 0.1039], ["Hf", 0.1529, 0.9668, 0.4195], ["O", 0.3856, 0.8472, 0.2161], ["O", 0.6783, 0.6921, 0.7644], ["O", 0.5539, 0.0466, 0.3624], ["O", 0.4689, 0.4958, 0.1837], ["O", 0.6844, 0.5704, 0.0856], ["Hf", 0.8251, 0.8498, 0.4114], ["La", 0.4537, 0.8602, 0.4208], ["Hf", 0.6889, 0.1275, 0.3043], ["La", 0.8684, 0.6447, 0.1624], ["O", 0.55, 0.1293, 0.9577], ["Hf", 0.1892, 0.7609, 0.6597], ["La", 0.4046, 0.4585, 0.9728], ["O", 0.1701, 0.1301, 0.827], ["Hf", 0.339, 0.563, 0.5193], ["O", 0.6587, 0.7882, 0.3966], ["Hf", 0.3736, 0.1475, 0.9475], ["O", 0.7304, 0.1583, 0.5058], ["Hf", 0.6409, 0.0553, 0.6356], ["O", 0.4929, 0.1796, 0.5997], ["O", 0.8135, 0.891, 0.9842], ["Hf", 0.924, 0.3268, 0.0202], ["O", 0.0665, 0.3033, 0.254], ["O", 0.3776, 0.4566, 0.6533], ["O", 0.362, 0.7171, 0.6307], ["O", 0.7585, 0.4964, 0.3079], ["O", 0.7797, 0.9477, 0.5722], ["O", 0.2934, 0.2696, 0.0621], ["La", 0.18, 0.4999, 0.2217], ["O", 0.7897, 0.4039, 0.9233], ["O", 0.0573, 0.4044, 0.5902], ["O", 0.0133, 0.9591, 0.8541], ["La", 0.184, 0.3543, 0.7537], ["La", 0.8448, 0.8169, 0.7868], ["Hf", 0.6606, 0.9813, 0.9813], ["O", 0.2102, 0.4993, 0.8991], ["O", 0.8087, 0.3014, 0.1651], ["O", 0.3215, 0.0244, 0.4482], ["O", 0.1201, 0.8549, 0.0403], ["La", 0.316, 0.0749, 0.6514]]}, "run_times": ["r²SCAN and HSE06 on the channel's crystal in our DFT code (8 atoms): 26 s on 16 vCPUs (Intel Xeon).", "melt, quench and vibrations of the glass with PET-MAD, 6 runs (98 atoms): 1,473 to 1,861 s each on 4 vCPUs (AMD EPYC).", "r²SCAN relaxation of the glass in our DFT code, 6 runs (98 atoms): 194 to 507 s each on 16 vCPUs (AMD EPYC, Intel Xeon).", "levels of the glass in our DFT code, once with HSE06 and twice with dielectric-dependent PBE0, 6 runs (98 atoms): 481 to 1,260 s each on 16 vCPUs (AMD EPYC, Intel Xeon).", "melt and quench of the insulator on the channel with PET-MAD, 10 runs (216 atoms): 485 to 1,063 s each on 16 vCPUs (AMD EPYC, Intel Xeon).", "r²SCAN relaxation of the stack in our DFT code, 10 runs (216 atoms): 216 to 613 s each on 16 vCPUs (Intel Xeon)."]}